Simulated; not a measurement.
{"reaction": "[Pd(H₂O)₄]²⁺ + C₂H₈N₂ ⇌ [Pd(C₂H₈N₂)(H₂O)₂]²⁺ + 2 H₂O", "what": "Binding of C₂H₈N₂, to give Pd(II) with 1 × ethylenediamine, at a net charge of +2", "ligand": {"name": "ethylenediamine", "as_a_neutral_molecule": "C₂H₈N₂", "SMILES_without_its_movable_protons,_and_with_its_donors_numbered": "[NH2:1]CC[NH2:2]"}, "about": "An equilibrium in water at 25 °C and infinite dilution, of the sort that decides what wet etches, cleans and polishes dissolve and keep in solution. A complex here has one central atom, and is given in its lowest form found, with whatever number of bound waters that has. Ions and ligands are crossed to fill series, so many of these species would really precipitate, polymerise or react further, or form too slowly to be seen, and none of that is considered.", "series": ["Binding of C₂H₈N₂, to give M(II) with 1 × ethylenediamine, at a net charge of +2", "Binding of L, with a charge of 0, to give Pd(II) with 1 × L, at a net charge of +2", "Binding of C₂H₈N₂, to give Pd(II) with n × ethylenediamine, at a net charge of +2"], "method": {"solvent": "There are two models of the water, both inside a continuum. The fuller one gives each solute 12 explicit outer waters, beyond any that are bound to its centre. The other has no outer waters. The continuum has no hydrogen bonds, and hydrates small or highly charged ions too weakly, so without outer waters a reaction that neutralises charge is often too favourable by many powers of ten.", "structures": "The learned potential OrbMol-v2, with a cheap continuum and corrections from DFT, searched the number of bound waters, the donors, the protons' places, the shape and the conformation. The lowest forms were then relaxed in B3LYP-D4 by PySCF, in C-PCM water with SMD's radii, with def2-SVP on H to F, def2-TZVP on heavier atoms (less the main groups' f functions), and diffuse functions on N, chalcogens and halogens. They were ranked by their free energy in ωB97M-V, the main method, less 8 kJ/mol for each bound water, which is our estimate of its gain from outer waters. The lowest was given outer waters, as were any close second and any likely form with one or two more bound waters, which may last only among outer ones. The lowest of those was then taken, by that method and the potential's vibrations, or by DFT's own where those were in doubt. It's used in every method. The model with no outer waters uses the form from which that cluster was begun, which needn't be its own lowest. Except under its clusters, a species is described below as it is with no outer waters.", "outer_waters": "The learned potential searched about 250 arrangements of the outer waters on that form, and B3LYP-D4 relaxed the whole of the likeliest cluster in which the solute keeps its protons and ligands. Its vibrations are from one-sided differences of DFT's forces, less the potential's estimate of their anharmonic error. A solute X has the chemical potential of X(H₂O)₁₂, less that of (H₂O)₁₂ at a twelfth of the liquid's concentration. One minimum so stands for the liquid's many arrangements. Bound waters may come off as it relaxes, which leaves more than 12 outer ones, and those further ones are subtracted at water's own chemical potential. The solute's conformation isn't searched again among the waters, so it may keep an inner hydrogen bond that they would really open. A free ligand, or an ion with only water's ligands, usually has the mean of two or three independent searches. Any CCSD(T) value with outer waters is ωB97M-V's, plus what CCSD(T) changes in the reaction without them, in which each proton is for this counted as H₃O⁺ less H₂O. There is none if a species has another form among the waters.", "free_energies": "All methods share the terms for nuclear motion: a rigid rotor with B3LYP-D4's unscaled harmonic vibrations, from differences of its forces, with Grimme's free-rotor entropy for modes under about 100 cm⁻¹. Small imaginary wavenumbers, which waters' nearly free turns often give, count as real. The terms include the spin's multiplicity and the symmetry number, which for a complex and its clusters is that of its donors on the nearest ideal polyhedron, halved if it's chiral and its ligand isn't. A linear complex has the whole molecule's, if that is larger. Other forms, conformers and orbital degeneracy aren't counted. Solutes are at 1 mol/L, and water is the pure liquid.", "energies": "Final energies are single points by PySCF, in the def2-TZVPD basis with density fitting, in SMD's continuum of water at 25 °C, with SMD18's radii for Br and I and at least 2 Å for each metal. Elements past Kr have def2's scalar-relativistic core potentials, and there is no other relativity, no spin–orbit coupling and no counterpoise correction. The second continuum is C-PCM, with 1.2 times the van der Waals radii (1.32 Å for H, and at least 2.4 Å for metals) and no surface tensions. The values in a vacuum are on the same structures. There most ions with two or more negative charges don't bind their last electrons, which only the basis holds in. CCSD(T) is a composite estimate of its basis limit in a vacuum, with ωB97M-V's solvation energy added: Hartree–Fock in quadruple zeta, MP2's correlation extrapolated from triple and quadruple zeta (both by PySCF), and Psi4's DLPNO-CCSD(T) less its local MP2 in triple zeta, with its normal cut-offs, but for a tight one on pairs and looser ones on triples. The bases are jun-cc-pV(n+d)Z for H, B to F and Al to Cl, cc-pwCVnZ for the d block, and aug-cc-pwCVnZ less its highest diffuse shell for the heavier p block, with core potentials from Cu on. The d block's outer cores and the heavier p block's d shells are correlated, and other cores are frozen. On 14 small reactions of ours, the local approximation was 0.014 eV (0.6% of their mean size) from canonical CCSD(T) on average, and at most 0.04 eV (3%), and bound every complex a little too weakly.", "water": "With outer waters, a water molecule's chemical potential is the step from (H₂O)₁₂ to (H₂O)₁₃, by the means of about 16 searches of each. Without them, it's that of one molecule in the continuum, at 55.34 mol/L.", "properties": "Charges, spins and Wiberg's bond orders are of ωB97M-V's orbitals in SMD, in intrinsic atomic orbitals that are built on the free atoms' Hartree–Fock orbitals. The frontier levels are that calculation's too, where the lowest empty one is often a diffuse state, and the dipole is about the centre of mass.", "tests": "Of 464 species that were searched again with twice the starts, 13 came out over 14 kJ/mol lower with outer waters, which is 2.5 powers of ten in a constant, and 13 as much higher. The largest fall was 25 kJ/mol. Of 925 searches of outer waters on ions that had several, 1 ended over 25 kJ/mol above their middle one, or the lower of two. Such a stray is left out, but wouldn't be noticed in a complex with a ligand, which nearly always has only one. In 189 reactions with no outer waters, ωB97M-V/def2-QZVPPD was 2.9 kJ/mol from the main method on average (4.2% of their free energies' mean size). In 189 reactions with no outer waters, ωB97M-V by Psi4 was 0.9 kJ/mol from the main method on average (1.3% of their free energies' mean size).", "runs": "The runs below include those on rival forms, whose warnings needn't apply to the forms that are used."}, "doubts": ["Some of these results are doubtful; see the notes after them."], "results": [{"model": "with 12 outer waters", "equation": "[Pd(H₂O)₄]²⁺ + C₂H₈N₂ ⇌ [Pd(C₂H₈N₂)(H₂O)₂]²⁺ + 2 H₂O", "known_error": "Against 553 binding constants that were measured, or follow from measured constants, ωB97M-V's values with 12 outer waters were 2.5 powers of ten off on average (50% of their mean size), with a mean error of +1.8. The other methods' average misses were: PBE0-D3(BJ) 3.3, r²SCAN-D4 2.9, CCSD(T) 2.5 (on 131). Between like-charged cases that differ only in the ion or the ligand, the 2741 changes were off by 67% of their measured mean size, and 92% of the 1754 of a power of ten or more had the right sign. Within one oxidation state, the 2708 changes were off by 67% of their measured mean size, and 92% of the 1736 of a power of ten or more had the right sign. The check of ωB97M-V, whose marks were 2 powers of ten, 50% and 85%, was missed. For the 172 with a ligand that we class, like this one, as binding by two donors, the mean error was +2.3, with a standard deviation of 1.8. For the 78 with this case's charges, the mean error was +2.4, with a standard deviation of 1.8. For the 11 with this ion, the mean error was +0.3, with a standard deviation of 1.9. For the 21 with this ligand, the mean error was +2.8, with a standard deviation of 1.6.", "scatter": "Independent searches of one solute's outer waters scatter by about 6 kJ/mol, which here is a standard deviation of about 1.3 in the value.", "log₁₀ K of binding": {"ωB97M-V": 24.3, "PBE0-D3(BJ)": 25.4, "r²SCAN-D4": 23.7, "CCSD(T)": 27.2}, "agreement": "The 4 methods agree in sign, and span 3.5, or 14% of ωB97M-V's value. They share the structures and the model of the water, whose errors aren't in that spread."}, {"model": "with no outer waters", "equation": "[Pd(H₂O)₄]²⁺ + C₂H₈N₂ ⇌ [Pd(C₂H₈N₂)(H₂O)₂]²⁺ + 2 H₂O", "known_error": "Against 553 binding constants that were measured, or follow from measured constants, ωB97M-V's values with no outer waters were 9.3 powers of ten off on average (185% of their mean size), with a mean error of +9.3. The other methods' average misses were: PBE0-D3(BJ) 10.0, r²SCAN-D4 10.1, LC-ωPBE-D3(BJ) 10.4, CCSD(T) 9.1 (on 188). Between like-charged cases that differ only in the ion or the ligand, the 2741 changes were off by 121% of their measured mean size, and 93% of the 1754 of a power of ten or more had the right sign. Within one oxidation state, the 2708 changes were off by 120% of their measured mean size, and 93% of the 1736 of a power of ten or more had the right sign. The check of ωB97M-V, whose marks were 2 powers of ten, 50% and 85%, was missed. For the 172 with a ligand that we class, like this one, as binding by two donors, the mean error was +9.8, with a standard deviation of 4.6. For the 78 with this case's charges, the mean error was +4.3, with a standard deviation of 3.5. For the 11 with this ion, the mean error was +6.0, with a standard deviation of 3.2. For the 21 with this ligand, the mean error was +5.5, with a standard deviation of 1.2.", "log₁₀ K of binding": {"ωB97M-V": 31.7, "PBE0-D3(BJ)": 34.1, "r²SCAN-D4": 33.4, "LC-ωPBE-D3(BJ)": 34.2, "CCSD(T)": 34.7}, "agreement": "The 5 methods agree in sign, and span 3.0, or 9% of ωB97M-V's value. They share the structures and the model of the water, whose errors aren't in that spread.", "in_another_continuum": {"ωB97M-V in C-PCM": 36.9}}], "free_energy's_parts_kJ_per_mol": {"ωB97M-V energy in a vacuum": -255.6, "ωB97M-V SMD solvation": 83.1, "B3LYP-D4 nuclear motion, with spin and symmetry": -8.5, "total with no outer waters": -181.0, "ωB97M-V change to the model with outer waters": 42.4, "total with 12 outer waters": -138.6}, "species": [{"species": "[Pd(H₂O)₄]²⁺", "spin": "singlet", "spins_tried": ["singlet"], "coordination_number": 4, "shape": "square planar", "bonds_to_the_centre": [{"donor": "H₂O", "B3LYP-D4_lengths_Å": [2.037, 2.037, 2.039, 2.039], "ωB97M-V_bond_orders": [0.34, 0.34, 0.33, 0.33]}], "ωB97M-V_charges_e": {"Pd": 1.11, "H₂O, on average": 0.22}, "most_positive_proton": {"on": "O", "ωB97M-V_charge_e": 0.457, "B3LYP-D4_bond_length_Å": 0.976}, "ωB97M-V_levels_eV": {"highest filled": -11.048, "lowest empty": -1.159}, "ωB97M-V_dipole_D": 3.67, "ωB97M-V_SMD_solvation_energy_kJ_per_mol": -980.7, "CCSD_T1_diagnostic": 0.0158, "B3LYP-D4_zero_point_energy_kJ_per_mol": 270.7, "B3LYP-D4_symmetric_stretch_of_the_bonds_to_the_centre_cm⁻¹": 446, "symmetry_number": 8, "searched": {"relaxations by the learned potential": 264, "constitutions ranked by DFT": 4, "forms that DFT began to relax": 5}, "its_clusters_with_outer_waters": [{"hydrogen_bonds_given_to_the_outer_waters": 8, "hydrogen_bonds_taken_from_them": 2, "ωB97M-V_charge_on_them_e": 0.71, "B3LYP-D4_bonds_to_the_centre_Å": {"H₂O": [2.032, 2.036, 2.036, 2.044]}, "ωB97M-V_chemical_potential_less_that_with_no_outer_waters_kJ_per_mol": -66.3}, {"hydrogen_bonds_given_to_the_outer_waters": 8, "hydrogen_bonds_taken_from_them": 2, "ωB97M-V_charge_on_them_e": 0.65, "B3LYP-D4_bonds_to_the_centre_Å": {"H₂O": [2.03, 2.038, 2.04, 2.048]}, "ωB97M-V_chemical_potential_less_that_with_no_outer_waters_kJ_per_mol": -47.0}, {"hydrogen_bonds_given_to_the_outer_waters": 8, "hydrogen_bonds_taken_from_them": 2, "ωB97M-V_charge_on_them_e": 0.74, "B3LYP-D4_bonds_to_the_centre_Å": {"H₂O": [2.034, 2.034, 2.035, 2.043]}, "ωB97M-V_chemical_potential_less_that_with_no_outer_waters_kJ_per_mol": -60.4}]}, {"species": "C₂H₈N₂", "spin": "singlet", "most_positive_proton": {"on": "N", "ωB97M-V_charge_e": 0.289, "B3LYP-D4_bond_length_Å": 1.022}, "ωB97M-V_most_negative_donor's_charge_e": -0.72, "ωB97M-V_levels_eV": {"highest filled": -8.885, "lowest empty": 1.43}, "ωB97M-V_dipole_D": 0.48, "ωB97M-V_SMD_solvation_energy_kJ_per_mol": -39.3, "CCSD_T1_diagnostic": 0.0093, "B3LYP-D4_zero_point_energy_kJ_per_mol": 288.7, "symmetry_number": 2, "searched": {"relaxations by the learned potential": 132, "constitutions ranked by DFT": 1, "forms that DFT began to relax": 5}, "its_clusters_with_outer_waters": [{"hydrogen_bonds_given_to_the_outer_waters": 0, "hydrogen_bonds_taken_from_them": 2, "ωB97M-V_charge_on_them_e": -0.24, "ωB97M-V_chemical_potential_less_that_with_no_outer_waters_kJ_per_mol": 13.5}, {"hydrogen_bonds_given_to_the_outer_waters": 1, "hydrogen_bonds_taken_from_them": 2, "ωB97M-V_charge_on_them_e": -0.2, "ωB97M-V_chemical_potential_less_that_with_no_outer_waters_kJ_per_mol": 15.6}, {"hydrogen_bonds_given_to_the_outer_waters": 1, "hydrogen_bonds_taken_from_them": 2, "ωB97M-V_charge_on_them_e": -0.24, "ωB97M-V_chemical_potential_less_that_with_no_outer_waters_kJ_per_mol": 13.2}]}, {"species": "[Pd(C₂H₈N₂)(H₂O)₂]²⁺", "spin": "singlet", "spins_tried": ["singlet"], "coordination_number": 4, "shape": "square planar", "opposite_each_other": ["H₂O and amine N of C₂H₈N₂", "H₂O and amine N of C₂H₈N₂"], "bonds_to_the_centre": [{"donor": "amine N of C₂H₈N₂", "B3LYP-D4_lengths_Å": [2.024, 2.026], "ωB97M-V_bond_orders": [0.48, 0.48]}, {"donor": "H₂O", "B3LYP-D4_lengths_Å": [2.094, 2.096], "ωB97M-V_bond_orders": [0.25, 0.24]}], "ωB97M-V_charges_e": {"Pd": 0.93, "C₂H₈N₂": 0.72, "H₂O, on average": 0.18}, "most_positive_proton": {"on": "O", "ωB97M-V_charge_e": 0.449, "B3LYP-D4_bond_length_Å": 0.974}, "ωB97M-V_levels_eV": {"highest filled": -10.36, "lowest empty": -0.247}, "ωB97M-V_dipole_D": 2.96, "ωB97M-V_SMD_solvation_energy_kJ_per_mol": -875.3, "CCSD_T1_diagnostic": 0.0161, "B3LYP-D4_zero_point_energy_kJ_per_mol": 440.7, "symmetry_number": 2, "searched": {"relaxations by the learned potential": 528, "constitutions ranked by DFT": 19, "forms that DFT began to relax": 6}, "B3LYP-D4_harmonic_wavenumbers_cm⁻¹": "30i 89 130 157 172 187 196 290 322 387 417 456 532 554 581 604 700 735 757 763 895 898 999 1006 1069 1101 1138 1186 1269 1308 1316 1377 1427 1453 1459 1566 1568 1586 1602 3083 3084 3141 3152 3443 3446 3514 3515 3717 3720 3788 3788", "B3LYP-D4_atoms_Å": "Pd 0.000 0.000 0.000; N -0.013 1.297 1.554; C -0.448 0.590 2.794; C 0.193 -0.781 2.778; N -0.124 -1.401 1.458; H 0.945 1.653 1.662; H -0.608 2.111 1.364; H -0.158 1.168 3.684; H -1.544 0.509 2.764; H -0.176 -1.416 3.596; H 1.286 -0.701 2.854; H -1.086 -1.764 1.454; H 0.491 -2.200 1.268; O 0.073 -1.438 -1.524; O 0.125 1.483 -1.474; H -0.650 -2.090 -1.491; H 0.028 -1.039 -2.411; H -0.733 1.913 -1.642; H 0.742 2.206 -1.263", "its_clusters_with_outer_waters": [{"hydrogen_bonds_given_to_the_outer_waters": 7, "hydrogen_bonds_taken_from_them": 2, "ωB97M-V_charge_on_them_e": 0.41, "B3LYP-D4_bonds_to_the_centre_Å": {"amine N of C₂H₈N₂": [2.025, 2.036], "H₂O": [2.085, 2.09]}, "ωB97M-V_chemical_potential_less_that_with_no_outer_waters_kJ_per_mol": -19.4}], "the_first_cluster's_B3LYP-D4_atoms_Å": "Pd 0.000 0.000 0.000; N 0.196 1.125 1.686; C 0.045 0.260 2.890; C 0.692 -1.077 2.593; N 0.144 -1.548 1.297; H 1.131 1.546 1.665; H -0.489 1.897 1.730; H 0.491 0.744 3.770; H -1.032 0.132 3.070; H 0.491 -1.811 3.388; H 1.781 -0.968 2.485; H -0.838 -1.855 1.401; H 0.680 -2.335 0.906; O -0.139 -1.328 -1.601; O -0.325 1.614 -1.288; H -1.107 -1.566 -1.731; H 0.214 -1.007 -2.485; H -1.240 1.448 -1.650; H -0.365 2.519 -0.844; O 1.350 -3.504 -0.669; H 0.856 -4.331 -0.772; H 0.814 -2.830 -1.140; O -2.712 -1.787 -1.664; H -2.856 -1.909 -0.691; H -3.143 -2.541 -2.134; O -3.912 -3.882 -2.973; H -3.302 -4.380 -3.540; H -4.618 -3.593 -3.572; O -3.545 0.977 0.764; H -3.379 1.033 -0.208; H -4.503 1.084 0.866; O 1.579 1.914 -3.272; H 0.891 1.902 -2.567; H 1.315 2.627 -3.874; O -3.035 4.366 3.996; H -3.450 3.803 4.669; H -3.726 5.002 3.753; O -2.835 0.913 -1.911; H -3.383 1.268 -2.626; H -2.873 -0.075 -1.985; O -0.452 3.966 -0.133; H -1.102 3.767 0.590; H -0.881 4.622 -0.702; O -2.016 3.010 1.811; H -2.420 3.461 2.587; H -2.661 2.337 1.489; O -2.818 -1.738 1.053; H -3.094 -0.795 1.083; H -3.494 -2.237 1.565; O 0.882 -0.625 -3.934; H 0.215 -0.623 -4.638; H 1.162 0.320 -3.835; O -4.639 -3.264 2.489; H -5.481 -3.407 2.029; H -4.893 -2.877 3.342"}], "notes_on_the_results": {"doubts": ["[Pd(H₂O)₄]²⁺: In a cluster with outer waters: It has an imaginary wavenumber of 133i cm⁻¹, which was counted as real, so it may not be a minimum.", "C₂H₈N₂: In a cluster with outer waters: It has an imaginary wavenumber of 102i cm⁻¹, which was counted as real, so it may not be a minimum.", "[Pd(C₂H₈N₂)(H₂O)₂]²⁺: In a cluster with outer waters: It has an imaginary wavenumber of 111i cm⁻¹, which was counted as real, so it may not be a minimum."]}, "run_times": ["a search by a learned potential (OrbMol-v2, with a cheap continuum), with single points by B3LYP-D4 in C-PCM water in PySCF, 4 runs (3 to 22 atoms): 18 to 201 s each on 8 vCPUs (AMD EPYC).", "relaxation of the likeliest forms by B3LYP-D4 in C-PCM water, in PySCF, 3 runs (3 to 13 atoms): 17 to 424 s each on 4 vCPUs (AMD EPYC).", "a search by a learned potential (OrbMol-v2, with a cheap continuum), with single points and forces by B3LYP-D4 in C-PCM water in PySCF, 3 runs (13 to 25 atoms): 104 to 368 s each on 8 vCPUs (AMD EPYC, Intel Xeon).", "vibrations by B3LYP-D4 in C-PCM water, in PySCF, 3 runs (3 to 13 atoms): 5 to 297 s each on 4 vCPUs (AMD EPYC).", "def2-TZVPD single points in PySCF, in four functionals in SMD water, and in ωB97M-V also in C-PCM and a vacuum, 13 runs (3 to 19 atoms): 11 to 424 s each on 4 vCPUs (AMD EPYC, Intel Xeon).", "a search of outer waters by a learned potential (OrbMol-v2, with a cheap continuum), 7 runs (48 to 55 atoms): 456 to 990 s each on 32 vCPUs (AMD EPYC, Intel Xeon).", "relaxation with outer waters by B3LYP-D4 in C-PCM water, in PySCF, 7 runs (48 to 55 atoms): 571 to 1,097 s each on 16 vCPUs (AMD EPYC, Intel Xeon).", "vibrations with outer waters by B3LYP-D4 in C-PCM water, in PySCF, 11 runs (48 to 55 atoms): 1,059 to 1,840 s each on 32 vCPUs (AMD EPYC, Intel Xeon).", "def2-TZVPD single points in PySCF, in three functionals in SMD water, 7 runs (48 to 55 atoms): 549 to 1,073 s each on 16 vCPUs (AMD EPYC, Intel Xeon).", "relaxation of the likeliest forms by B3LYP-D4 in C-PCM water, in PySCF, 3 runs (19 to 22 atoms): 89 to 537 s each on 8 vCPUs (AMD EPYC).", "vibrations by B3LYP-D4 in C-PCM water, in PySCF, 2 runs (19 atoms): 193 to 311 s each on 16 vCPUs (AMD EPYC)."]}